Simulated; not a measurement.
{"formula": "Zr2Mn2Sn", "space_group": "Cmmm", "property": "magnetic moments under pressure", "method": {"name": "r²SCAN, from cells of slightly less and more volume with the shape and atoms relaxed, at 0 K", "program": "dft", "known_error": "In our tests of r²SCAN on three strongly magnetic metals, the net moment's fall with pressure was within 12% of the measured one in two of them, but three times too small in YFe₂, and in 29 crystals whose d ln m/d ln V was 1 or more, another meta-GGA found no magnetic order in half, and typically differed by a factor of two in the rest."}, "notes": ["r²SCAN can give V, Cr or Mn moments that are too large, or that the real metal lacks, and may then make it far too soft. In one test, on ten metals in which a third or more of the atoms were of those elements and had at least 1 μB, three bulk moduli were 24 to 43% below the measured ones, and the rest within 18%.", "The values leave out spin–orbit coupling.", "The remaining notes are on the crystal's structure and ground state.", "r²SCAN can give a metal moments that are too large, or that the real one lacks, and can choose the wrong order.", "r²SCAN's large moments on Mn made several metals' volumes over 5% too large in our tests."], "caution": "The crystal's structure or ground state is in some doubt; see the notes after the results.", "values": {"log_moment_slope_with_log_volume": 0.98, "hydrostatic_bulk_modulus_GPa": 90.1}, "structure": {"cell": {"a": 4.288, "b": 14.003, "c": 3.235}, "sites": [["Zr", "4i", 0, 0.1201, 0], ["Mn", "4j", 0, 0.2977, 0.5], ["Sn", "2c", 0.5, 0, 0.5]], "relaxed_in": "r²SCAN", "starting_structure": "a guess, made by putting other elements into a structure that a learned potential had relaxed, and scaling its cell"}, "ground_state": {"method": "r²SCAN", "program": "dft", "energy_above_hull_meV_per_atom": 179, "magnetic_order": "antiferromagnetic"}, "notes_on_the_results": {"notes": ["With 2% less and more volume (steps of 0.02 in ln V), and the shape and atoms relaxed, in the same magnetic order, the pressure changes by +1.86 and −1.75 GPa, which is a bulk modulus of 90.1 GPa. Each 1% of volume changes a by 0.52%, b by 0.24% and c by 0.23%.", "The integral of the spin density's size, which is 1.62 μB per atom, changes by −2.03% when squeezed and by +1.88% when stretched, so d ln m/d ln V is 0.98.", "The remaining notes are on the crystal's structure and ground state.", "Another structure of this formula, one built by analogy in space group P4/mbm, lies 69 meV per atom below the crystal.", "In its magnetic order, a distortion strains the crystal by up to 1.3% and shifts atoms by up to 0.06 Å, which is averaged out in the structure that is given."]}, "run_times": {"this_property": ["r²SCAN relaxation in a fixed cell, 7 runs (10 atoms, 462 k-points, spin-polarised): from 28 s (2 steps) to 39 s (4 steps) on 16 vCPUs (AMD EPYC), summing to 4.1 min."]}}